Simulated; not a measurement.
{"formula": "Cs2NaInH6", "space_group": "Fm-3m", "property": "band gap", "method": {"name": "HSE06, without phonons or spin–orbit coupling, but for the values that name the coupling", "program": "dft", "known_error": "In our tests on 150 semiconductors to which it gave 1 to 4 eV, HSE06 missed the measured gap by 0.3 eV on average, and was up to about 1 eV too narrow in ionic ones."}, "structure": {"cell": {"a": 8.855}, "sites": [["Cs", "8c", 0.25, 0.25, 0.25], ["Na", "4a", 0, 0, 0], ["In", "4b", 0.5, 0.5, 0.5], ["H", "24e", 0.277, 0, 0]], "relaxed_in": "r²SCAN", "starting_structure": "a calculated one from the Materials Project"}, "values": {"band_gap_eV": 2.21, "gap_type": "indirect", "valence_top_at": "X", "conduction_bottom_at": "Γ", "least_direct_gap_eV": 2.63, "least_direct_gap_at": "Γ", "band_gap_with_spin_orbit_eV": 2.21}, "ground_state": {"method": "r²SCAN", "program": "dft", "energy_above_hull_meV_per_atom": 3, "band_gap_eV": 1.77, "magnetic_order": "none"}, "notes_on_the_results": {"notes": ["Spin–orbit coupling doesn't change the gap in r²SCAN on this structure, and so is taken not to change HSE06's."]}, "run_times": {"this_property": ["HSE06 single point (10 atoms, 4×4×4 k-mesh): 8 s on 16 vCPUs (Intel Xeon).", "r²SCAN+SOC single point with band energies (10 atoms, 4×4×4 k-mesh, with a search for the band edges over many further k-points): 4 s on 16 vCPUs (Intel Xeon).", "Together these used 3.2 vCPU-minutes.", "Of these, the runs added for a study of the band edges with spin–orbit coupling (methods run: r²SCAN+SOC) used 64 vCPU-seconds.", "A calculation may also rest on runs that weren't added for it."]}}